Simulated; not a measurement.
{"material": "amorphous Al₆₃Ca₃₇ oxide", "family": "silicate glasses and oxynitrides", "design": {"base": "Al", "second": "Ca", "second_percent": 37, "third": null, "third_percent": 0, "fourth": null, "fourth_percent": 0, "nitrogen": 0}, "nominal_atomic_percent": {"Al": 27.21, "Ca": 15.98, "O": 56.8}, "method": "One cell of this glass, which learned potentials quenched from the melt and DFT then relaxed. One cell's values scatter about the glass's. Springs kept the hot anions from pairing. So fast a quench leaves more disorder than a real glass has, and the composition may really crystallise or unmix. VASP then calculated the cells in r²SCAN+rVV10 at one k-point, without spin. A cell counts as relaxed if no force is over 0.15 eV/Å. A learned potential proposes how the ions follow a strain or a field, and directions in which it slides are pinned. That can leave one cell's modulus a fifth too high. The moduli are Voigt's averages, an upper bound. Neighbours are counted within 1.32 times the cation's usual distance to its three nearest anions, and their means are over the cations. The mean bond length averages each kind of bond's median. The formation energy is from the elements' crystals and molecules, whose runs had their own cutoff and k-meshes, with no correction. The electrons' responses are plain r²SCAN's. The spectrum is of independent electrons on a finer mesh, with the empty bands raised by HSE06's shift. Tauc's line is fitted where α is 30,000 to 200,000 per cm, and no gap is given where it ends well below the cells' lowest transitions. The index is at 633 nm, from ε∞ in a finite field, with that spectrum's dispersion.", "check_against_measurements": {"summary": "Against measurements on dense films and bulk glasses of oxides and oxynitrides, this method's mean error, and its root-mean-square error in a change, were: density 1% low and 5% (45 cases); Young's modulus 18% low and 21% (29 cases); index 1% high and 3% (34 cases); dielectric constant κ 3% low and 37% (76 cases); Tauc gap 13% low and 23% (31 cases, and 1 with no value). Over amorphous materials of all sorts, they were 1% high and 2% for 50 bond lengths, and 1% high and 13% for 53 coordination numbers. No formation energy or thermal conductivity was compared.", "properties": {"density": {"bar": "met", "least_change_taken_as_resolved": "12%"}, "Young's modulus": {"bar": "missed, with an error in a change of 21% (23% among films), against a bar of 11% and 64% for predicting no change", "least_change_taken_as_resolved": "26%"}, "refractive index": {"bar": "missed, with an error in a change of 4.1% among films, against a bar of 3.5% and 19% for predicting no change", "least_change_taken_as_resolved": "7%"}, "dielectric constant κ": {"bar": "missed, with an error in a change of 37% (45% among films), against a bar of 15% and 90% for predicting no change", "least_change_taken_as_resolved": "57%"}, "Tauc gap": {"bar": "missed, with an error in a change of 23%, against a bar of 9% and 39% for predicting no change", "least_change_taken_as_resolved": "26%"}, "mean bond length": {"bar": "missed, with an error in a change of 2.7% among films, against a bar of 2% and 22% for predicting no change", "least_change_taken_as_resolved": "4%"}, "mean coordination number": {"bar": "missed, with an error in a change of 13% (15% among films), against a bar of 10% and 69% for predicting no change", "least_change_taken_as_resolved": "17%"}}}, "atoms_in_the_cell": {"Al": 28, "Ca": 16, "O": 58}, "density_g_per_cm3": 3.088, "youngs_modulus_gpa": 103.143, "mean_coordination": 5.045, "mean_bond_length_angstrom": 2.075, "formation_energy_ev_per_atom": -3.28, "static_dielectric_constant": 10.519, "refractive_index": 1.717, "tauc_gap_ev": 5.247, "bulk_modulus_gpa": 86.588, "shear_modulus_gpa": 39.626, "electronic_dielectric_constant": 2.893, "hse06_gap_between_levels_at_gamma_ev": 5.148, "failures": [], "structure_from_the_learned_potential": {"cubic_cell_side_angstrom": 10.778, "positions_angstrom": {"Al": [[3.847, 3.326, 3.205], [0.887, 7.344, 2.023], [9.293, 7.556, 0.226], [7.995, 5.955, 6.296], [3.003, 6.479, 7.939], [1.997, 1.419, 4.7], [3.818, 3.11, 6.154], [9.913, 2.767, 8.944], [7.852, 8.315, 4.911], [8.777, 10.587, 9.973], [9.787, 9.506, 7.253], [4.377, 2.001, 0.521], [7.977, 0.208, 4.339], [6.088, 4.3, 1.169], [8.468, 5.032, 9.22], [4.396, 3.893, 9.311], [4.802, 8.666, 4.076], [1.997, 1.436, 9.625], [6.995, 10.166, 7.334], [10.012, 1.587, 5.908], [10.629, 1.427, 0.792], [0.22, 9.523, 4.475], [7.04, 7.28, 2.353], [7.275, 2.178, 10.449], [9.526, 9.55, 2.171], [9.763, 5.824, 4.11], [5.256, 7.915, 6.813], [0.084, 7.283, 6.641]], "Ca": [[5.463, 5.515, 4.809], [2.495, 10.348, 2.105], [1.623, 8.999, 9.848], [7.058, 2.901, 7.095], [6.016, 10.149, 1.692], [0.964, 3.741, 3.197], [2.4, 6.298, 4.849], [4.035, 6.574, 1.606], [6.147, 7.041, 9.72], [2.39, 9.729, 6.739], [1.398, 4.433, 10.329], [9.359, 4.619, 1.204], [7.532, 3.122, 3.637], [5.129, 0.6, 4.989], [4.841, 0.038, 9.115], [0.715, 4.071, 6.881]], "O": [[3.036, 4.794, 2.755], [3.13, 5.191, 9.122], [4.337, 10.08, 3.245], [8.551, 10.286, 8.215], [8.0, 3.281, 9.232], [3.129, 2.744, 10.273], [8.5, 1.661, 5.088], [7.342, 4.53, 5.514], [10.145, 4.562, 9.287], [2.305, 7.934, 1.187], [0.932, 2.597, 8.866], [4.913, 3.171, 4.659], [9.48, 4.293, 3.359], [2.647, 2.045, 3.185], [9.716, 9.18, 10.461], [4.516, 9.135, 5.777], [6.537, 8.519, 3.578], [4.3, 6.433, 6.714], [4.942, 3.053, 1.825], [3.208, 1.424, 5.973], [0.937, 8.178, 5.355], [9.148, 9.687, 3.95], [1.432, 6.233, 7.147], [6.077, 8.848, 8.117], [0.222, 3.107, 1.108], [3.26, 8.124, 8.488], [6.077, 0.833, 7.328], [8.446, 8.239, 1.636], [2.62, 0.119, 8.697], [9.143, 8.152, 6.314], [4.233, 0.306, 0.587], [1.599, 10.57, 4.3], [8.418, 6.909, 3.877], [0.289, 8.58, 7.967], [4.153, 7.117, 3.78], [1.292, 0.577, 0.253], [0.316, 8.909, 2.655], [6.778, 0.821, 3.297], [5.359, 4.981, 10.501], [7.301, 9.94, 5.626], [7.214, 0.374, 10.535], [6.443, 5.513, 2.409], [9.87, 5.795, 5.931], [0.556, 2.351, 5.084], [8.227, 6.231, 10.514], [10.688, 6.623, 0.728], [7.517, 3.251, 1.084], [5.897, 7.813, 1.024], [9.577, 1.41, 10.081], [9.599, 0.436, 1.766], [2.554, 4.152, 5.585], [10.469, 10.643, 6.105], [5.556, 2.395, 10.024], [6.715, 7.232, 5.901], [0.58, 6.193, 3.364], [9.594, 2.588, 7.251], [4.723, 3.461, 7.61], [7.631, 5.815, 7.981]]}}, "structure_relaxed_by_dft": {"cubic_cell_side_angstrom": 10.773, "positions_angstrom": {"Al": [[3.85, 3.325, 3.21], [0.885, 7.338, 2.021], [9.277, 7.555, 0.22], [7.997, 5.955, 6.29], [3.007, 6.47, 7.94], [1.99, 1.418, 4.693], [3.82, 3.103, 6.162], [9.907, 2.765, 8.942], [7.862, 8.318, 4.901], [8.771, 10.587, 9.95], [9.787, 9.501, 7.245], [4.368, 1.997, 0.533], [7.97, 0.205, 4.326], [6.082, 4.304, 1.171], [8.455, 5.031, 9.217], [4.395, 3.886, 9.314], [4.8, 8.66, 4.075], [1.998, 1.437, 9.623], [6.989, 10.172, 7.325], [10.001, 1.593, 5.899], [10.624, 1.427, 0.8], [0.218, 9.514, 4.467], [7.039, 7.276, 2.362], [7.26, 2.181, 10.439], [9.519, 9.547, 2.166], [9.755, 5.816, 4.104], [5.273, 7.907, 6.807], [0.09, 7.279, 6.635]], "Ca": [[5.459, 5.506, 4.817], [2.497, 10.333, 2.101], [1.641, 8.997, 9.844], [7.056, 2.901, 7.082], [6.003, 10.137, 1.689], [0.963, 3.743, 3.19], [2.399, 6.296, 4.842], [4.027, 6.561, 1.612], [6.114, 7.041, 9.721], [2.399, 9.728, 6.739], [1.399, 4.432, 10.33], [9.356, 4.619, 1.202], [7.53, 3.127, 3.633], [5.119, 0.608, 4.968], [4.835, 0.022, 9.112], [0.726, 4.07, 6.879]], "O": [[3.036, 4.792, 2.759], [3.12, 5.172, 9.111], [4.329, 10.074, 3.245], [8.548, 10.287, 8.199], [7.994, 3.275, 9.222], [3.121, 2.743, 10.281], [8.493, 1.66, 5.072], [7.347, 4.528, 5.507], [10.132, 4.557, 9.3], [2.308, 7.924, 1.189], [0.934, 2.596, 8.858], [4.916, 3.16, 4.663], [9.476, 4.285, 3.351], [2.653, 2.043, 3.184], [9.7, 9.183, 10.457], [4.521, 9.129, 5.779], [6.534, 8.517, 3.58], [4.308, 6.432, 6.721], [4.943, 3.054, 1.831], [3.199, 1.422, 5.968], [0.94, 8.169, 5.342], [9.137, 9.667, 3.949], [1.438, 6.232, 7.142], [6.084, 8.845, 8.111], [0.225, 3.109, 1.106], [3.269, 8.112, 8.508], [6.061, 0.84, 7.321], [8.436, 8.238, 1.634], [2.624, 0.119, 8.692], [9.145, 8.144, 6.306], [4.224, 0.298, 0.585], [1.592, 10.567, 4.283], [8.414, 6.905, 3.866], [0.303, 8.581, 7.958], [4.156, 7.108, 3.784], [1.29, 0.576, 0.254], [0.312, 8.901, 2.65], [6.762, 0.814, 3.287], [5.34, 4.984, 10.505], [7.302, 9.937, 5.622], [7.205, 0.377, 10.516], [6.439, 5.511, 2.416], [9.87, 5.79, 5.925], [0.554, 2.355, 5.077], [8.207, 6.227, 10.515], [10.672, 6.623, 0.729], [7.514, 3.26, 1.074], [5.887, 7.806, 1.032], [9.579, 1.407, 10.078], [9.609, 0.45, 1.804], [2.564, 4.153, 5.586], [10.461, 10.64, 6.09], [5.542, 2.403, 10.028], [6.719, 7.23, 5.889], [0.58, 6.182, 3.358], [9.589, 2.586, 7.248], [4.73, 3.465, 7.612], [7.623, 5.817, 7.975]]}}, "run_times": ["melt and quench on the learned potential PET-MAD-S 1.6 (with VASP's single points, to correct its pressure), 6 runs (97 to 102 atoms): 5,630 to 8,192 s each on 4 vCPUs (AMD EPYC, Intel Xeon).", "r²SCAN+rVV10 relaxation in VASP, 6 runs (97 to 102 atoms): 185 to 486 s each on 16 vCPUs (AMD EPYC, Intel Xeon).", "r²SCAN response to a field in VASP, 4 runs (97 to 102 atoms): 1,032 to 1,737 s each on 16 vCPUs (AMD EPYC).", "r²SCAN+rVV10 force constants in VASP, 4 runs (97 to 102 atoms): 427 to 1,226 s each on 16 vCPUs (AMD EPYC, Intel Xeon).", "r²SCAN+rVV10 elastic constants in VASP, 6 runs (97 to 102 atoms): 607 to 1,176 s each on 16 vCPUs (AMD EPYC, Intel Xeon).", "HSE06 levels in VASP, 4 runs (97 to 102 atoms): 119 to 206 s each on 16 vCPUs (AMD EPYC, Intel Xeon).", "r²SCAN optical spectrum in VASP, 4 runs (97 to 102 atoms): 523 to 919 s each on 16 vCPUs (AMD EPYC)."]}